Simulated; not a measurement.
{"formula": "Ba2SrLaO4", "space_group": "P2/m", "property": "plasma frequency and Fermi velocity", "method": {"name": "r²SCAN", "program": "The DFT code and BoltzTraP2 26.3.1", "known_error": "In our tests on 28 metals, its plasma frequencies missed the measured ones by 13% in the median and were mostly too high, most of all in the magnets Fe and FeSn, at 1.7 and 2.6 times the measured."}, "notes": ["BoltzTraP2 interpolated the bands from 390 irreducible k-points. The sums over the Fermi surface are at 300 K, without spin–orbit coupling. The plasma frequency is Drude's, unscreened. All electrons are taken to have one mean free path λ, which isn't calculated. Correlations that make electrons heavier are left out."], "values": {"plasma_frequency_eV": 3.63, "rms_fermi_velocity_1e5_m_per_s": 6.48, "resistivity_times_mean_free_path_1e-16_ohm_m2": 24.4, "lowest_plasma_frequency_eV": 3.25, "highest_plasma_frequency_eV": 3.88, "resistivity_times_mean_free_path_along_best_axis_1e-16_ohm_m2": 22.1, "resistivity_times_mean_free_path_along_worst_axis_1e-16_ohm_m2": 28.6}, "structure": {"cell": {"a": 6.453, "b": 3.745, "c": 6.625, "beta": 108.87}, "sites": [["Ba", "1a", 0, 0, 0], ["Ba", "1e", 0.5, 0.5, 0], ["Sr", "1f", 0, 0.5, 0.5], ["La", "1g", 0.5, 0, 0.5], ["O", "2m", 0.2507, 0, 0.7188], ["O", "2n", 0.2703, 0.5, 0.2861]], "relaxed_in": "r²SCAN", "starting_structure": "a calculated one from the Alexandria database"}, "ground_state": {"method": "r²SCAN", "program": "dft", "energy_above_hull_meV_per_atom": 41, "magnetic_order": "none"}, "notes_on_the_results": {"notes": ["The plasma frequency is 3.88 eV along b, 3.74 at 4° from the normal to the bc plane and 3.25 at 4° from c, with a root mean square of 3.63. On their own k-mesh, these sums have 0.23 states per eV and atom at the Fermi level.", "The resistivity times λ is 22.1 × 10⁻¹⁶ Ω m² along b, 23.5 at 5° from the normal to the bc plane and 28.6 at 5° from c, with a harmonic mean of 24.4."]}, "run_times": {"this_property": ["r²SCAN single point with band energies, 3 runs (8 atoms, 300 k-points): from 7 s (bands at 144 k-points) to 15 s (bands at 390 k-points) on 16 vCPUs, summing to 31 s.", "BoltzTraP2, band interpolation and Boltzmann transport, 2 runs (8 atoms, 2 bands): 5 s (144 irreducible k-points) and 5 s (390 irreducible k-points) on 4 vCPUs (Intel Xeon).", "Together these used 8.9 vCPU-minutes."]}}